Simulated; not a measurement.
{"formula": "BiIn2GaS6", "space_group": "P2_1/m", "property": "Seebeck coefficient against doping and temperature", "of": {"carriers": "electrons"}, "method": {"name": "Boltzmann equation at a constant relaxation time, on r²SCAN's bands with spin–orbit coupling and without rVV10", "program": "The DFT code and BoltzTraP2 26.3.1", "known_error": "In our only tests with gaps over 1 eV in r²SCAN, on three oxides and TiCoSb, whose gaps reach 2.2 eV, it fell short of all 14 measured coefficients, typically by a third. Our checks add no k-points between the lines that a note describes, so a value can occasionally be off by several times what they show, above all where many bands cross near an edge, as in a supercell."}, "notes": ["Each mass is that of one parabolic band with as many electrons and the same conductivity or Seebeck coefficient.", "The values without an axis are for grains of all orientations side by side. In so low a symmetry the axes are the conductivity's principal ones, which are found anew at each doping and temperature.", "While one sign of carrier conducts, the coefficient depends on how the relaxation time changes with energy, and not on its length. The second set of values has scattering in proportion to the density of states, which in doped crystals missed measurements by more, nearly always falling short, and sometimes had the wrong sign.", "The highest power factor is sought among the dopings of 10¹⁷ to 10²¹ per cm³ that give the coefficient the carriers' own sign, and leave the Fermi level within 0.5 eV of the gap.", "Doping only moves the Fermi level in the static crystal's bands, which is crude at 10²¹ per cm³. Phonon drag and polarons are left out, and whether the crystal can be so doped or so heated isn't calculated.", "The remaining notes are on the crystal's structure and ground state.", "Without spin–orbit coupling, the gap in r²SCAN+rVV10 of a compound of Pb, Bi or Po can be far wider than the real one, as it is in PbTe and Bi₂Te₃.", "With spin–orbit coupling a gap in r²SCAN+rVV10 is usually too narrow, so it needn't be nearer the real one than the gap without."], "structure": {"cell": {"a": 11.186, "b": 3.8, "c": 12.283, "beta": 116.81}, "sites": [["Bi", "2e", 0.0936, 0.25, 0.388], ["In", "2e", 0.2401, 0.25, 0.7764], ["In", "2e", 0.4498, 0.25, 0.3563], ["Ga", "2e", 0.6666, 0.25, 0.9058], ["S", "2e", 0.0109, 0.25, 0.7803], ["S", "2e", 0.2381, 0.25, 0.1309], ["S", "2e", 0.4584, 0.25, 0.7336], ["S", "2e", 0.6418, 0.25, 0.0769], ["S", "2e", 0.656, 0.25, 0.5688], ["S", "2e", 0.8593, 0.25, 0.396]], "relaxed_in": "r²SCAN+rVV10", "starting_structure": "a calculated one from the Materials Project"}, "values": {"net_doping_per_cm3": [1e+18, 1e+19, 1e+20, 1e+21], "seebeck_coefficient_microvolt_per_K": {"300 K": [-513, -317, -138, -46], "600 K": [-604, -407, -216, -80], "900 K": [-662, -464, -270, -104]}, "seebeck_coefficient_with_scattering_by_density_of_states_microvolt_per_K": {"300 K": [-458, -263, -92, 18], "600 K": [-548, -350, -162, -5], "900 K": [-599, -401, -207, -34]}, "seebeck_coefficient_by_axis_microvolt_per_K": {"best conducting": {"300 K": [-521, -325, -147, -22], "600 K": [-604, -407, -213, -56], "900 K": [-652, -454, -258, -86]}, "second": {"300 K": [-480, -282, -96, -117], "600 K": [-595, -400, -236, -148], "900 K": [-720, -523, -336, -154]}, "third": {"300 K": [-504, -307, -113, -71], "600 K": [-621, -422, -220, -110], "900 K": [-653, -454, -260, -124]}}, "conductivity_over_relaxation_time_1e18_per_ohm_m_s": {"300 K": [0.033, 0.33, 3.0, 18], "600 K": [0.026, 0.26, 2.4, 16], "900 K": [0.021, 0.21, 2.0, 14]}, "conductivity_over_relaxation_time_by_axis_1e18_per_ohm_m_s": {"best conducting": {"300 K": [0.076, 0.75, 7.1, 38], "600 K": [0.063, 0.63, 6.0, 35], "900 K": [0.049, 0.49, 4.7, 30]}, "second": {"300 K": [0.016, 0.15, 1.1, 12], "600 K": [0.0096, 0.095, 0.85, 11], "900 K": [0.0088, 0.088, 0.88, 10]}, "third": {"300 K": [0.007, 0.07, 0.59, 2.8], "600 K": [0.0056, 0.056, 0.5, 2.8], "900 K": [0.0046, 0.045, 0.41, 2.7]}}, "undoped_seebeck_coefficient_microvolt_per_K": {"900 K": -386}, "undoped_seebeck_coefficient_with_scattering_by_density_of_states_microvolt_per_K": {"900 K": -910}, "undoped_seebeck_coefficient_by_axis_microvolt_per_K": {"best conducting": {"900 K": -586}, "second": {"900 K": 438}, "third": {"900 K": -496}}, "undoped_conductivity_over_relaxation_time_1e18_per_ohm_m_s": {"900 K": 7.1e-05}, "undoped_conductivity_over_relaxation_time_by_axis_1e18_per_ohm_m_s": {"best conducting": {"900 K": 0.00015}, "second": {"900 K": 3.9e-05}, "third": {"900 K": 2.5e-05}}, "undoped_carriers_of_each_sign_per_cm3": {"900 K": 2300000000000000.0}, "fermi_level_above_the_conduction_band_bottom_eV": {"300 K": [-0.09, -0.03, 0.05, 0.24], "600 K": [-0.24, -0.12, 0.01, 0.22], "900 K": [-0.42, -0.24, -0.06, 0.19]}, "conductivity_mass_in_electron_masses": {"300 K": [0.86, 0.87, 0.95, 1.6], "600 K": [1.1, 1.1, 1.2, 1.7], "900 K": [1.4, 1.4, 1.4, 2.0]}, "seebeck_mass_in_electron_masses": {"300 K": [1.2, 1.2, 1.2, 1.5], "600 K": [1.2, 1.2, 1.2, 1.4], "900 K": [1.2, 1.2, 1.2, 1.3]}, "highest_power_factor_over_relaxation_time_1e10_W_per_m_K2_s": {"300 K": 5.7, "600 K": 12, "900 K": 19}, "doping_at_that_power_factor_per_cm3": {"300 K": 8e+19, "600 K": 2e+20, "900 K": 4e+20}, "seebeck_coefficient_at_that_power_factor_microvolt_per_K": {"300 K": -151, "600 K": -160, "900 K": -167}, "gap_of_these_bands_eV": 1.92}, "ground_state": {"method": "r²SCAN+rVV10", "program": "dft", "energy_above_hull_meV_per_atom": 0, "magnetic_order": "none"}, "notes_on_the_results": {"notes": ["The bands have a gap of 1.92 eV, against a gap of 2.24 eV without spin–orbit coupling.", "Within 0.3 eV of their bottom, the conduction bands have minima at the zone-boundary point k = (0.5, 0, 0) (one valley), at a point near k = (0.5, 0.42, −0.5) (2 valleys, 0.17 eV higher) and at Γ (one valley, 0.27 eV higher). Here k is in the reciprocal axes of the conventional cell. Valleys with a barrier of under 15 meV between them count as one. Where two bands cross, the interpolation can make the crossing look like a valley.", "The sums count the calculated bands' states within 1.2 eV of the band edges, with BoltzTraP2's limit on the Fermi function's argument (fd._FD_XMAX) set to 60. For the second set, our script finds the mean squared velocity at each energy in bins of 0.005 meV, on up to eight randomly shifted k-meshes.", "BoltzTraP2 interpolated the bands from 3,279 k-points that symmetry leaves distinct, and misses further points near the edges by about 1 meV. The crystal's lattice planes lie up to 11.0 Å apart, so each k-point near a band edge was put on a line of 16 across the zone, at right angles to those planes. As a check, the sums were repeated with lines of half as many, and with a Fourier series that is smoother from one line to the next, each time with other random shifts. That changes the given tables of Seebeck coefficients and conductivities by 1% or less, with a coefficient's size taken as at least 86 μV/K and at most 500.", "The undoped values hang on the gap, and the coefficient above all on the assumption that electrons and holes have the same relaxation time. At 900 K they hold only for a perfect crystal, since a real one's defects can outnumber so few carriers. At 300 and 600 K so few carriers cross the gap that they aren't given."]}, "run_times": {"this_property": ["r²SCAN single point, 2 runs (20 atoms): 8 s (24 k-points) and 22 s (84 k-points) on 4 vCPUs (AMD EPYC 9R45).", "r²SCAN single point with band energies, 4 runs (20 atoms, 24 k-points): from 17 s (bands at 45 k-points) to 27 s (bands at 57 k-points) on 4 vCPUs, summing to 85 s.", "r²SCAN+SOC single point with band energies, 4 runs (20 atoms, 24 k-points): from 28 s (bands at 28 k-points) to 1.8 min (bands at 176 k-points) on 16 vCPUs (AMD EPYC), summing to 4.2 min.", "r²SCAN+SOC single point with band energies, 14 runs (20 atoms, 24 k-points): from 1.9 min to 14 min (both of those: bands at 205 k-points) on 16 vCPUs (Intel Xeon), summing to 50 min.", "BoltzTraP2, band interpolation and Boltzmann transport, 3 runs (20 atoms, 20 bands): from 24 s (1,651 irreducible k-points) to 98 s (3,279 irreducible k-points) on 4 vCPUs (AMD EPYC), summing to 3.0 min.", "BoltzTraP2, band interpolation and search for valleys (20 atoms, 20 bands, 416 irreducible k-points): 4 s on 4 vCPUs (AMD EPYC).", "Together these used 15 vCPU-hours."]}}